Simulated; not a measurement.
{"formula": "TbZrSb", "space_group": "I4/mmm", "property": "Raman spectrum", "method": {"name": "harmonic modes at Γ, from force constants by displacements in r²SCAN+rVV10", "program": "Our DFT code, with our own scripts for the modes and their symmetries", "known_error": "In our tests on 8 metals, half of 23 measured Raman lines were met within 2.1%, but three were 13 to 15% off."}, "notes": ["Only a few kinds of bond are examined in naming a mode's motion, so it may also stretch others.", "The lines' areas aren't calculated.", "The k-points can move a metal's low modes far: in our tests a denser mesh raised one by half in one metal, and made a large imaginary one real in another.", "Wavevectors q are in the reciprocal axes of the conventional cell.", "Our tests of these vibrations against measurement had no crystal with a partly filled 4f shell in the core.", "The values leave out spin–orbit coupling.", "The remaining notes are on the crystal's structure and ground state.", "Tb is calculated as trivalent, with its 4f electrons held in the core, so their moment and levels are left out. Its PAW file is pslibrary's, regenerated with an added f projector that was set by agreement with VASP.", "The ground state's values with spin–orbit coupling are our DFT code's without it, plus the changes that VASP finds in r²SCAN, since our DFT code can't add it with our PAW files that hold 4f electrons in the core."], "caution": "Some of these results are doubtful; see the notes after them.", "structure": {"cell": {"a": 4.258, "c": 16.629}, "sites": [["Tb", "4e", 0, 0, 0.177], ["Zr", "4c", 0, 0.5, 0], ["Sb", "4e", 0, 0, 0.3675]], "relaxed_in": "r²SCAN+rVV10", "starting_structure": "a calculated one from the Materials Project"}, "values": {"lines_allowed_by_symmetry": 4, "strongest_line_cm-1": null, "strongest_line_percent_of_area": null, "strongest_line_efficiency_1e-9_per_cm_per_sr": null, "total_efficiency_1e-9_per_cm_per_sr": null, "lines": [{"frequency_cm-1": 71, "symmetry": "Eg", "kinetic_energy_and_motion": "Tb 61%, Sb 39%"}, {"frequency_cm-1": 106, "symmetry": "A1g", "kinetic_energy_and_motion": "Tb 89%"}, {"frequency_cm-1": 142, "symmetry": "A1g", "kinetic_energy_and_motion": "Sb 89%; stretches Tb–Sb and Zr–Sb"}, {"frequency_cm-1": 159, "symmetry": "Eg", "kinetic_energy_and_motion": "Sb 61%, Tb 39%; stretches Tb–Sb"}], "optical_modes_by_where_symmetry_allows_them": {"Raman": "2A1g + 2Eg", "infrared": "2A2u + 3Eu", "neither Raman nor infrared": "B2u"}}, "ground_state": {"method": "r²SCAN+rVV10", "program": "our DFT code", "energy_above_hull_meV_per_atom": 0, "magnetic_order_without_4f_moments": "none"}, "notes_on_the_results": {"notes": ["In r²SCAN+rVV10 the crystal has no gap, so any laser would be in resonance.", "Its harmonic spectrum, by frozen waves, has a mode of 10i cm⁻¹ at q = (1/2, 1/2, 0), so the crystal may distort at 0 K, and all of this is for the undistorted structure."]}, "run_times": {"this_property": ["Our DFT code, r²SCAN+rVV10 finite-difference Γ-point phonons with their ground state (6 atoms, 576 k-points): 3.5 min on 16 vCPUs (Intel Xeon)."]}}